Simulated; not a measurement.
{"step": "the N vacancy + H₂ → 2 H on its cations, in a cell of charge +1", "site": "a vacancy of N", "place": "1.7 Å into the GaN from interface 1, GaN(1-100) under SiO₂", "stack": "SiO₂ on GaN(1-100)", "series": ["the reactions of one N vacancy (at N130, a vacancy of N) in a stack of SiO₂ on GaN(1-100), by the reagent", "the step the N vacancy + H₂ → 2 H on its cations, in a cell of charge +1, at the N vacancy of GaN in a stack of SiO₂ on GaN(1-100), by its depth at interface 1, GaN(1-100) under SiO₂"], "model": "The clean cell has 269 atoms and is 12.7 × 10.4 Å in the plane. It repeats 13 Å of GaN and 12 Å of amorphous SiO₂, with no vacuum. In the plane the GaN has r²SCAN's lattice constant (a = 3.184 Å). The film is one small, fully bonded network of about 2.2 g/cm³, which stands in for the glass. Each face has seven Ga–O and seven N–Si bonds to the film. The cell is one of 48 networks that were annealed by switching bonds under a model of springs, with four H atoms on chosen sorts of site. The learned potential PET-MAD relaxed the lowest, and r²SCAN chose among eight for a low energy, a clean gap, a small field in the channel and a usual density. The cell was aged until 47 anneals and pushes with PET-MAD proposed nothing that r²SCAN put 0.01 eV lower. r²SCAN then relaxed its atoms and its period. A real interface has many local structures, and this is only one.", "method": "Plane-wave PAW DFT in our DFT code, with waves that fade out about a cutoff of 510 eV and end at 561, the one k-point (¼, ¼, ¼) and 0.01 eV of Gaussian smearing. A model of springs sketched routes for this step, with its possible partners and the sides from which they meet. A learned potential followed those, and proposed 3 routes. The meta-GGA r²SCAN took a single point at each one's top, and relaxed the ends of each, with all atoms free in a fixed lattice. It ran a climbing-image nudged elastic band of five inner images on 2 of them, and the one with about the lowest top is given, with a preference for the named bonds and for low ends. The screened hybrid HSE06 then relaxed that route's ends and band again. The values in the double range-separated hybrid HISS are single points on HSE06's structures. A charge's periodic images are removed by this study's own solution of Komsa and Pasquarello's model for layered dielectrics. A band edge is the bulk's in the same functional, lined up by the potential in its layer. Every functional's start, top and end were solved with a search for lower electronic states. This is one step at one site of one model, and another mechanism can be lower. The energies have no vibrations, tunnelling or temperature.", "known_errors": "Against 10 measured activation energies of H₂'s reaction with dangling bonds and of the H's loss, with zero-point terms, HSE06 was 0.35 eV off on average (16% of their size). That missed our marks, but beat predicting no change between like cases. The others' mean misses were: HISS 0.36 eV (17%), r²SCAN 0.39 eV (18%). At the Si and Ge of a channel, its barriers counted from H₂ in the gas were on average 0.33 eV too low (21%), and its energies to free an H atom 0.48 eV too high (18%). Some of the measured barriers count from H₂ dissolved in the oxide, which could move that first error by 0.1 eV (6%) either way. Those are all in Si, SiGe, SiC or SiO₂, and no other material's, passivant's or step's energy was checked. In 162 cases drawn at random, a wider search from another seed found a top over 0.1 eV lower in r²SCAN for 11, by up to 1.05 eV (65% of its barrier). In 124 cases, VASP's r²SCAN barrier on the same structures differed by 0.01 eV on average (0.9%).", "notes": ["In HSE06 and r²SCAN an atom over 5 Å away moves by over 0.4 Å between the ends, so the energies may include a change in the stack itself."], "conventions": "The reaction energy is the end's less the start's. Each is this route's own local minimum, with the reactants or the products side by side, and their lowest form can lie well under it. Atoms keep their numbers in the clean stack, but for added ones and the site's own H, which follow those, and z runs across the layers. Each near atom is given in one periodic image, so a bond may cross the cell's edge. An IAO charge is an atom's charge in our DFT code's intrinsic atomic orbitals. This thin cell's gap is wider than the bulk's, so it can hold a carrier on atoms that it would leave in a thick layer.", "bonds_in_HSE06": {"broken": ["Ga117–Ga129", "Ga147–O227", "H270–H271"], "formed": ["Ga117–H270", "Ga129–H271", "Ga147–H271", "Ga153–H270"]}, "barrier_eV": {"HSE06": 0.09, "HISS": 0.15, "r²SCAN": 0.05}, "reverse_barrier_eV": {"HSE06": 1.55, "HISS": 1.82, "r²SCAN": 1.52}, "reaction_energy_eV": {"HSE06": -1.46, "HISS": -1.67, "r²SCAN": -1.47}, "agreement_of_the_functionals": {"spread_of_the_barrier": "0.10 eV, or 111% of HSE06's barrier", "all_give_the_reaction_energy_one_sign": true}, "paths": {"HSE06": {"distance_along_it_angstrom": [0.0, 0.88, 1.67, 2.47, 3.16, 4.08, 4.81], "uncorrected_energy_eV": [0.0, 0.1, -0.92, -1.33, -1.35, -1.4, -1.45], "lengths_angstrom": {"Ga117–Ga129": [2.64, 2.74, 3.0, 3.21, 3.23, 3.29, 3.39], "Ga117–H270": [3.12, 2.68, 2.64, 2.24, 2.09, 1.86, 1.77], "Ga129–H271": [2.59, 2.21, 1.73, 1.65, 1.64, 1.64, 1.68], "Ga147–O227": [2.13, 2.15, 2.18, 2.25, 2.71, 3.11, 3.36], "Ga147–H270": [2.28, 2.57, 2.68, 2.92, 2.82, 2.91, 2.89], "Ga147–H271": [2.44, 2.76, 3.01, 3.08, 2.75, 2.27, 1.9], "Ga153–H270": [2.08, 1.81, 1.61, 1.6, 1.6, 1.61, 1.64], "H270–H271": [0.77, 0.88, 1.6, 1.87, 1.87, 1.92, 1.94]}}, "r²SCAN": {"distance_along_it_angstrom": [0.0, 0.77, 1.7, 2.36, 3.37, 4.14, 4.98], "uncorrected_energy_eV": [0.0, 0.06, -1.02, -1.32, -1.33, -1.38, -1.46], "lengths_angstrom": {"Ga117–Ga129": [2.62, 2.71, 3.02, 3.19, 3.22, 3.28, 3.38], "Ga117–H270": [3.09, 2.71, 2.6, 2.3, 2.16, 1.85, 1.75], "Ga129–H271": [2.56, 2.23, 1.71, 1.64, 1.64, 1.63, 1.68], "Ga147–O227": [2.12, 2.14, 2.18, 2.23, 2.86, 3.1, 3.37], "Ga147–H270": [2.29, 2.55, 2.69, 2.89, 2.68, 2.9, 2.9], "Ga147–H271": [2.46, 2.73, 3.04, 3.12, 2.7, 2.28, 1.86], "Ga153–H270": [2.07, 1.83, 1.6, 1.59, 1.6, 1.61, 1.63], "H270–H271": [0.77, 0.86, 1.64, 1.87, 1.88, 1.92, 1.94]}}}, "hydrogen's_vibrations_in_r²SCAN": {"moving_atoms_with_all_others_held": ["H270", "H271"], "harmonic_modes_per_cm": {"start": [366, 594, 711, 793, 1064, 3830], "top": [132, 669, 873, 1011, 1251, 2533], "end": [705, 730, 782, 1119, 1438, 1856]}, "note": "The top's unstable mode needs atoms that are held here, so it isn't among these, and the top's zero-point term keeps a mode too many.", "zero_point_energy_to_add_eV": {"barrier": {"H": -0.055, "D": -0.039}, "reverse_barrier": {"H": -0.01, "D": -0.007}, "reaction_energy": {"H": -0.045, "D": -0.032}}}, "rates": {"about": "Estimates as (kT/h) exp(−barrier/kT), with any zero-point term above, and with no entropy or tunnelling. They are for atoms that already lie as at that end, so the supply of a reactant isn't in them. A barrier under 0.15 eV has none, nor has a path with no top between its ends, or an end that is held or that lies over a dip. The isotope ratio is from the harmonic partition functions of the modes above. An error of 0.1 eV is a factor of 18 at 125 °C, and of 6 at 400 °C.", "reverse at 125 °C": {"log10_per_second": {"HSE06": -6.6, "HISS": -10.0, "r²SCAN": -6.2}, "spread_in_decades": 3.8, "rate_over_that_with_D_for_every_moving_H": 0.9}, "reverse at 400 °C": {"log10_per_second": {"HSE06": 1.6, "HISS": -0.4, "r²SCAN": 1.8}, "spread_in_decades": 2.2, "rate_over_that_with_D_for_every_moving_H": 0.9}}, "electrons_in_HSE06": {"gap of GaN, eV": 3.21, "start": {"iao_charges": {"H270": 0.05, "H271": 0.04, "Ga117": 0.54, "Ga147": 1.02, "Ga153": 0.98, "Ga129": 0.53}, "localised orbitals over the valence edge of GaN": [{"eV": 0.35, "spin": "both", "filling": 1.0, "largest_shares": {"Ga129": 0.2, "Ga117": 0.17, "H271": 0.09, "N115": 0.08}}, {"eV": 4.19, "spin": "both", "filling": 0.0, "largest_shares": {"Ga153": 0.1, "H271": 0.08, "N135": 0.05, "Ga117": 0.04}}]}, "top": {"iao_charges": {"H270": -0.08, "H271": 0.08, "Ga117": 0.6, "Ga147": 1.03, "Ga153": 0.96, "Ga129": 0.54}, "localised orbitals over the valence edge of GaN": [{"eV": 0.49, "spin": "both", "filling": 1.0, "largest_shares": {"Ga129": 0.16, "H271": 0.13, "Ga117": 0.11, "H270": 0.11}}, {"eV": 4.56, "spin": "both", "filling": 0.0, "largest_shares": {"Ga117": 0.1, "H271": 0.1, "Ga129": 0.09, "N119": 0.05}}]}, "end": {"iao_charges": {"H270": -0.2, "H271": -0.18, "Ga117": 0.82, "Ga147": 0.97, "Ga153": 0.86, "Ga129": 0.77}, "localised orbitals over the valence edge of GaN": [{"eV": 3.75, "spin": "both", "filling": 0.0, "largest_shares": {"Ga147": 0.07, "H271": 0.06, "N148": 0.04, "H270": 0.04}}]}}, "ends_in_HSE06": {"start": [{"atom": "H270", "bonds_angstrom": {"H271": 0.768}}, {"atom": "H271", "bonds_angstrom": {"H270": 0.768}}, {"atom": "Ga117", "bonds_angstrom": {"N98": 1.97, "N103": 1.975, "N119": 2.026, "Ga129": 2.636}, "bond_angles_degrees": [95.2, 96.0, 105.7, 106.0, 108.2, 142.7]}, {"atom": "Ga147", "bonds_angstrom": {"O266": 1.769, "N142": 1.939, "N148": 1.967, "O227": 2.126}, "bond_angles_degrees": [87.5, 95.3, 109.3, 114.6, 117.0, 125.9]}, {"atom": "Ga153", "bonds_angstrom": {"O260": 1.748, "N135": 1.885, "N155": 1.937}, "bond_angles_degrees": [114.4, 121.1, 122.4]}, {"atom": "Ga129", "bonds_angstrom": {"N115": 1.928, "N151": 1.963, "N146": 2.026, "Ga117": 2.636}, "bond_angles_degrees": [85.2, 99.9, 103.9, 105.7, 126.2, 128.9]}], "end": [{"atom": "H270", "bonds_angstrom": {"Ga153": 1.638, "Ga117": 1.767}, "bond_angles_degrees": [158.3]}, {"atom": "H271", "bonds_angstrom": {"Ga129": 1.684, "Ga147": 1.897}, "bond_angles_degrees": [136.8]}, {"atom": "Ga117", "bonds_angstrom": {"H270": 1.767, "N103": 1.909, "N119": 1.925, "N98": 1.931}, "bond_angles_degrees": [81.2, 97.0, 110.8, 114.1, 117.9, 133.6]}, {"atom": "Ga147", "bonds_angstrom": {"O266": 1.78, "H271": 1.897, "N142": 1.909, "N148": 1.932}, "bond_angles_degrees": [87.7, 98.3, 107.7, 111.2, 118.5, 126.3]}, {"atom": "Ga153", "bonds_angstrom": {"H270": 1.638, "O260": 1.776, "N135": 1.904, "N155": 1.948}, "bond_angles_degrees": [99.1, 99.3, 102.9, 113.2, 115.0, 122.2]}, {"atom": "Ga129", "bonds_angstrom": {"H271": 1.684, "N115": 1.876, "N151": 1.897, "N146": 1.925}, "bond_angles_degrees": [92.4, 107.9, 110.6, 111.1, 116.7, 117.9]}]}, "near_atoms_in_HSE06_angstrom": {"start": {"H271": [-0.15, 0.32, 0.44], "H270": [-0.15, 0.71, 1.1], "Ga117": [-0.08, 0.1, -1.96], "Ga153": [1.9, 0.42, 0.94], "Ga129": [-0.09, -2.1, -0.51], "O260": [1.36, -0.71, 2.15], "O266": [-1.45, -0.78, 2.3], "Ga147": [-2.39, 0.42, 1.4], "N119": [-0.07, 2.12, -1.82], "Ga131": [-0.11, 2.85, 0.04], "N135": [3.11, -0.3, -0.32], "N148": [-1.85, 2.27, 1.04], "N155": [1.7, 2.34, 1.14], "N151": [1.45, -2.86, 0.44], "N142": [-3.34, -0.29, -0.14], "N146": [-1.6, -2.91, 0.56], "N103": [1.51, -0.37, -3.04], "Si172": [1.42, -2.31, 2.09], "N98": [-1.69, -0.36, -3.0], "Si171": [-1.37, -2.37, 2.2], "Ga118": [3.08, 0.32, -2.15], "N115": [-0.09, -3.02, -2.2], "Ga141": [-3.25, -2.24, -0.24], "Ga101": [1.5, -2.32, -3.07], "Ga97": [-1.69, -2.32, -3.05], "Ga137": [3.13, 2.96, -0.18], "Ga105": [1.47, 2.84, -2.92], "Si169": [2.19, 2.53, 2.91], "Si183": [-2.11, 3.16, 2.58], "Ga154": [4.72, 0.29, 0.62], "O227": [-4.18, 0.14, 2.51], "O232": [4.42, -0.66, 2.15], "Ga159": [-4.96, 0.4, 0.73]}, "top, those over 0.1 Å from the start": {"H271": [0.0, 0.0, 0.0], "H270": [0.07, 0.67, 0.56], "Ga153": [1.82, 0.47, 0.99]}, "end, those over 0.1 Å from the start": {"H271": [-0.71, -0.8, -0.29], "H270": [0.66, 0.54, -0.57], "Ga117": [0.02, 0.46, -2.22], "Ga153": [1.78, 0.5, 0.63], "Ga129": [-0.17, -2.39, -0.39], "O260": [1.01, -0.55, 1.84], "O266": [-1.76, -0.85, 2.28], "Ga147": [-1.82, 0.22, 0.87], "N119": [-0.04, 2.37, -1.98], "Ga131": [0.02, 2.91, -0.01], "N135": [3.23, -0.28, -0.33], "N148": [-1.62, 2.14, 0.88], "N146": [-1.67, -3.04, 0.63], "Si172": [1.33, -2.11, 2.05], "N98": [-1.59, -0.29, -2.98], "Si171": [-1.46, -2.43, 2.25], "Ga118": [3.17, 0.37, -2.14], "Ga105": [1.56, 2.96, -2.98], "Si169": [2.26, 2.44, 2.91], "Si183": [-1.97, 2.91, 2.5], "O227": [-4.7, -0.04, 2.58], "O232": [4.63, -0.6, 2.18], "Ga159": [-4.85, 0.35, 0.81]}}, "other_routes_in_r²SCAN": ["Its top lies 0.19 eV over the given one's."], "run_times": ["r²SCAN relaxation in our DFT code (269 atoms): 61 s on 16 vCPUs (AMD EPYC).", "r²SCAN single point with a search for lower states in our DFT code, 4 runs (269 to 270 atoms): 144 to 313 s each on 16 vCPUs (AMD EPYC, AMD EPYC 9755).", "sketches of the reaction's routes from a model of springs: 3 s on 2 vCPUs (Intel Xeon).", "searches for saddles and their ends with a learned potential, and not DFT (270 atoms): 28 s on one shared H100.", "r²SCAN single point in our DFT code, 3 runs (270 atoms): 44 to 85 s each on 16 vCPUs (AMD EPYC, Intel Xeon).", "r²SCAN relaxation of a reaction's end in our DFT code, 7 runs (270 atoms): 77 to 579 s each on 16 vCPUs (AMD EPYC, Intel Xeon).", "r²SCAN elastic band in our DFT code, 2 runs (270 atoms): 925 to 1,004 s each on 16 vCPUs (AMD EPYC, Intel Xeon).", "HSE06 relaxation in our DFT code (269 atoms): 459 s on 16 vCPUs (AMD EPYC).", "HSE06 single point with a search for lower states in our DFT code (269 atoms): 43 s on one H200.", "HSE06 relaxation of a reaction's end in our DFT code, 2 runs (270 atoms): 334 to 419 s each on 16 vCPUs (AMD EPYC).", "HSE06 elastic band in our DFT code (270 atoms): 2,673 s on 32 vCPUs (AMD EPYC).", "HSE06 single point with a search for lower states in our DFT code, 3 runs (270 atoms): 1,086 to 2,206 s each on 32 vCPUs (AMD EPYC, Intel Xeon).", "HISS single point with a search for lower states in our DFT code, 3 runs (270 atoms): 834 to 2,324 s each on 32 vCPUs (AMD EPYC, Intel Xeon).", "HISS single point with a search for lower states in our DFT code (269 atoms): 66 s on one H200.", "r²SCAN displacements of hydrogen in our DFT code, 3 runs (270 atoms): 633 to 930 s each on 16 vCPUs (Intel Xeon, Intel Xeon Platinum 8488C)."]}